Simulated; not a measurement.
{"formula": "Ni3Mo2O8(SeO3)", "space_group": "P-1", "property": "band gap", "method": {"name": "HSE06, without phonons or spin–orbit coupling", "program": "dft", "known_error": "In our tests on 44 magnetic insulators of 3d metals, HSE06 missed the measured gap, mostly an edge of absorption, by 0.7 eV on average, and was usually too wide."}, "notes": ["The least direct gap is taken within one spin.", "HSE06's band edges were sought on its k-mesh, at points where the ground state's bands lie at or near their edges, and where its own levels pointed to a narrower gap. So a place that symmetry doesn't fix is usually taken from those bands, and is only rough.", "Excitations within a partly filled d shell can absorb light far below this gap.", "Coordinates of k are in the reciprocal axes of the conventional cell.", "The remaining notes are on the crystal's structure and ground state.", "r²SCAN+U can choose the wrong magnetic order, or give one to a crystal that really has none."], "caution": "The crystal's structure or ground state is in some doubt; see the notes after the results.", "structure": {"cell": {"a": 6.47, "b": 6.474, "c": 9.998, "alpha": 74.05, "beta": 86.36, "gamma": 84.83}, "sites": [["Ni", "2i", 0.037, 0.3052, 0.1268], ["Ni", "2i", 0.2281, 0.6858, 0.6135], ["Ni", "2i", 0.3317, 0.322, 0.8699], ["Mo", "2i", 0.1126, 0.711, 0.2331], ["Mo", "2i", 0.2146, 0.2842, 0.4993], ["Se", "2i", 0.4679, 0.8559, 0.8196], ["O", "2i", 0.0108, 0.3621, 0.9124], ["O", "2i", 0.066, 0.9871, 0.1908], ["O", "2i", 0.086, 0.3432, 0.3248], ["O", "2i", 0.1248, 0.6506, 0.4343], ["O", "2i", 0.203, 0.0079, 0.557], ["O", "2i", 0.2177, 0.3515, 0.6736], ["O", "2i", 0.2837, 0.6668, 0.816], ["O", "2i", 0.3317, 0.9944, 0.9163], ["O", "2i", 0.3543, 0.3084, 0.0713], ["O", "2i", 0.3736, 0.6702, 0.1951], ["O", "2i", 0.4706, 0.3191, 0.4436]], "relaxed_in": "r²SCAN+U (U = 2.4 eV on Ni and 2.7 eV on Mo)", "starting_structure": "a measured one from the Crystallography Open Database"}, "values": {"band_gap_eV": 3.52, "gap_type": "between opposite spins", "valence_top_at": "near k = (0.31, 0.46, 0.67)", "conduction_bottom_at": "zone-boundary point k = (0.5, 0.5, 0.5)", "least_direct_gap_eV": 3.67, "least_direct_gap_at": "zone-boundary point k = (0.5, 0.5, 0.5)", "sizes_of_the_largest_moments_within_atomic_spheres_μB": {"Ni": 1.71, "O": 0.11}}, "ground_state": {"method": "r²SCAN+U", "program": "dft", "energy_above_hull_meV_per_atom": 0, "band_gap_eV": 2.65, "magnetic_order": "ferromagnetic", "kind_of_order_is_decided_in_this_method": false}, "notes_on_the_results": {"notes": ["The valence top is in the majority spin, and the conduction bottom in the other.", "At their nearest, the two edges' k-points lie 0.22 Å⁻¹ apart.", "The remaining notes are on the crystal's structure and ground state.", "The magnetic order is undecided, since the lowest states are too close to rank with confidence.", "The gap depends on the order: in r²SCAN+U and on the same k-points, another state, with opposed spins and no net moment, has a gap that is 0.14 eV wider."]}, "run_times": {"this_property": ["HSE06 single point with band energies (34 atoms, 24 k-points, bands at 7 k-points, spin-polarised): 2.5 min on 32 vCPUs (Intel Xeon)."]}}